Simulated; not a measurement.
{"formula": "C16H13NO2S", "space_group": "Cc", "property": "orbital make-up of the electronic states", "method": {"name": "r²SCAN+rVV10, with Löwdin's projections of the states", "program": "our DFT code", "known_error": "In our tests on 61 crystals, our DFT code and VASP agreed within 0.05 eV on a centre and 1 point on a share nine times in ten, but another choice of orbitals often changes a share by 10 to 60% of itself, and typically moves a centre by 0.1 eV, or by 0.3 for an early metal's d and 0.7 for a metal's p."}, "notes": ["Our DFT code projects the states on free atoms' orbitals, made orthogonal by Löwdin's method, and our own script averages over energy, so counts and shares are approximate.", "A shell's centre is the mean energy of the middle 80% of its filled states, over all its element's atoms, and its marks are the means around their 10% and 90% points. Its count includes its share of the bonds, so a formally empty shell has one too.", "What a shell has below the lowest energy that is counted, as in the 2s bands of N, O and F, is left out, so its count can be short.", "Energies are from the valence-band top, and states are counted down to −12 eV. A shell may have gaps between its marks, so its centre is a mean and needn't be a level. Weight in a distant band can pull a mark far out, and the centre too.", "The shares of the highest filled and the lowest empty state are means over any states that are degenerate with them. Those within 0.3 eV can differ, since a flatter band nearby can outweigh that state.", "The rest of the states lies in shells that aren't named, such as most elements' outer s, or in no orbital, as between the atoms.", "The remaining notes are on the crystal's structure and ground state.", "In a crystal of molecules, the gap in r²SCAN+rVV10 was typically 35 to 45% narrower than by G₀W₀ in our tests."], "structure": {"cell": {"a": 10.776, "b": 13.148, "c": 8.962, "beta": 95.71}, "sites": [["C", "4a", 0, 0.0189, 0], ["C", "4a", 0.059, 0.3112, 0.33], ["C", "4a", 0.0959, 0.1773, 0.5214], ["C", "4a", 0.1044, 0.2798, 0.4764], ["C", "4a", 0.1431, 0.1493, 0.6657], ["C", "4a", 0.1605, 0.353, 0.576], ["C", "4a", 0.1709, 0.4611, 0.5268], ["C", "4a", 0.2008, 0.2209, 0.7656], ["C", "4a", 0.2077, 0.3223, 0.7182], ["C", "4a", 0.2553, 0.1908, 0.9162], ["C", "4a", 0.2665, 0.2635, 0.0327], ["C", "4a", 0.2992, 0.0918, 0.9448], ["C", "4a", 0.3218, 0.2331, 0.1697], ["C", "4a", 0.354, 0.0614, 0.0858], ["C", "4a", 0.3645, 0.1345, 0.1966], ["C", "4a", 0.4065, 0.2239, 0.4084], ["H", "4a", 0.0866, 0.0543, 0.0468], ["H", "4a", 0.0802, 0.4925, 0.4849], ["H", "4a", 0.2098, 0.4917, 0.1199], ["H", "4a", 0.1357, 0.0712, 0.7018], ["H", "4a", 0.23, 0.3396, 0.0163], ["H", "4a", 0.255, 0.378, 0.7925], ["H", "4a", 0.2305, 0.4663, 0.4351], ["H", "4a", 0.294, 0.0367, 0.8549], ["H", "4a", 0.3539, 0.2192, 0.5059], ["H", "4a", 0.3894, 0.015, 0.6058], ["H", "4a", 0.4418, 0.5008, 0.5885], ["H", "4a", 0.4495, 0.4286, 0.422], ["H", "4a", 0.5009, 0.2524, 0.4388], ["O", "4a", 0.3426, 0.2896, 0.2976], ["O", "4a", 0.4136, 0.125, 0.3418], ["N", "4a", 0.0249, 0.3406, 0.211], ["S", "4a", 0.0273, 0.0912, 0.3888]], "relaxed_in": "r²SCAN+rVV10", "starting_structure": "a measured one from the Crystallography Open Database"}, "values": {"filled_shells": {"C 2p": {"electrons_per_atom": 2.7, "centre_eV": -5.53, "lower_mark_eV": -9.6, "upper_mark_eV": -1.8}, "H 1s": {"electrons_per_atom": 0.6, "centre_eV": -6.02, "lower_mark_eV": -9.4, "upper_mark_eV": -3.5}, "O 2p": {"electrons_per_atom": 4.3, "centre_eV": -5.56, "lower_mark_eV": -9.7, "upper_mark_eV": -1.8}, "N 2p": {"electrons_per_atom": 3.5, "centre_eV": -3.91, "lower_mark_eV": -5.0, "upper_mark_eV": -2.5}, "S 3p": {"electrons_per_atom": 3.8, "centre_eV": -3.22, "lower_mark_eV": -6.7, "upper_mark_eV": -0.6}}, "shares_within_0.3_eV_of_the_valence_band_top_percent": {"C 2p": 62, "O 2p": 29, "H 1s": 4, "N 2p": 2, "S 3p": 1, "the rest": 1}, "shares_within_0.3_eV_of_the_conduction_band_bottom_percent": {"C 2p": 79, "N 2p": 12, "O 2p": 2, "H 1s": 2, "S 3p": 1, "the rest": 4}, "shares_of_the_highest_filled_state_percent": {"C 2p": 61, "O 2p": 29, "H 1s": 4, "N 2p": 4, "S 3p": 1, "the rest": 1}, "shares_of_the_lowest_empty_state_percent": {"C 2p": 79, "N 2p": 12, "O 2p": 2, "H 1s": 2, "S 3p": 1, "the rest": 4}}, "ground_state": {"method": "r²SCAN+rVV10", "program": "our DFT code", "energy_above_hull_meV_per_atom": 233, "magnetic_order": "none"}, "notes_on_the_results": {"notes": ["The remaining notes are on the crystal's structure and ground state.", "Its volume ends 7% smaller than in the measured structure from which it began. The calculation leaves out thermal and zero-point expansion."]}, "run_times": {"this_property": ["Our DFT code, r²SCAN+rVV10 single point with density of states (66 atoms, 3×3×3 k-mesh, 7×7×7 k-mesh for the density of states): 3.6 min on 16 vCPUs (AMD EPYC)."]}}